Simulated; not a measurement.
{"title": "Infrared bands before and after a step. First ligand exchange, on β-Si₃N₄(0001) with 6.0 NH₂ and 6.0 NH per nm²: RuCp₂ binds at N–H and loses Cp as CpH", "sort": "first ligand exchange", "process": "Steps of this sort occur in a precursor's half-cycle of atomic layer deposition. These molecules and this surface are one of many combinations that were calculated for comparison, and need not be a working process.", "equation": "N–H* + RuCp₂ → N–Ru(C₅H₅)* + CpH", "notation": "A star marks what is bound to the surface. Cp is cyclopentadienyl.", "surface": "β-Si₃N₄(0001) with 6.0 NH₂ and 6.0 NH per nm²", "molecules": ["RuCp₂, bis(cyclopentadienyl)ruthenium", "CpH, cyclopentadiene"], "series": [{"series": "on several surfaces: RuCp₂ binds at X–H and loses Cp as CpH", "what_changes": "the surface", "here": "β-Si₃N₄(0001) with 6.0 NH₂ and 6.0 NH per nm²"}, {"series": "on β-Si₃N₄(0001) with 6.0 NH₂ and 6.0 NH per nm²: M(C₅H₅)₂ binds at N–H and loses Cp as CpH", "what_changes": "the central atom M", "here": "Ru"}, {"series": "on β-Si₃N₄(0001) with 6.0 NH₂ and 6.0 NH per nm²: RuL₂ binds at N–H and loses L as HL", "what_changes": "the ligand L", "here": "Cp"}], "method": {"structures": "The slab was cut from the bulk crystal, with five atomic planes. Its lowest layers are held at the bulk's places, and their cut bonds are capped with H. Its top was annealed with the learned potential PET-MAD-S 1.6, and r²SCAN+rVV10 then chose among several forms. The cell has r²SCAN+rVV10's own lattice constants. The crystal's own narrow channels run straight through the slab, to its held back. A learned potential (or in a few steps a rule) proposed the step's product, and r²SCAN+rVV10 in our DFT code relaxed it and the surface before the step. Lower forms may exist. The periodic cell is 13.16 by 13.16 Å at 120°, with about 10 Å of vacuum along z. For this record each method relaxed all but the 60 held atoms again, in that same cell, by our quasi-Newton optimiser on VASP's forces, to 0.015 eV/Å unless a doubt says otherwise.", "dft": "Plane-wave PAW DFT in VASP 6.6.1, with a cutoff of 520 eV, the Γ point alone, Gaussian smearing of 0.01 eV, a dipole correction, and no spin unless a note says so. A value is r²SCAN+rVV10's unless it names another method.", "vibrations": "Each method's force constants are from central differences of its forces, at ±0.03 Å, or ±0.015 Å for an H on C, N, O, F or another H. Only the atoms whose positions are listed move: the added and the reacting groups, some other groups whose bond to H the step stretches, shortens or turns, and some of the atoms that hold them. The others are held in place, and atoms that a translation of the slab relates share their constants.", "bands": "A band gathers nearby modes with one assignment, and gives their summed intensity and their mean wavenumber, weighted by the intensities of r²SCAN+rVV10's modes. Another method's modes, and those with every moving H replaced by D, are matched by overlap, and left out where that is poor. Modes under 300 cm⁻¹ aren't given, nor the slab's own, nor most that are dark because like groups move out of phase. A band's coupling is the kinetic energy that the held neighbours would have as free masses, as a share of its own. It's stated from 4%, where the band is less sure, and the band is left out from 8%, or from 30% for a ligand's own motion. Some that are given still lie among the slab's own phonons, and would mix with them.", "assignments": "Our code makes the assignments, by each bond's share of the potential energy and the bends' kinetic energies. Shares are rough for bends, and for bonds in a ring or a bridge, so a name with a share under half is unsure too. “On” lists a group's bonded neighbours, and a dash says nothing of a bond's order. Symmetric and antisymmetric compare a bridge's bonds to like atoms, and otherwise the like bonds of the atom that is named first. A skeletal bend changes the directions of the named atom's bonds to heavy atoms. Its share is scaled down above 1100 cm⁻¹, where such motion is mostly recoil. A group is called hydrogen-bonded if its H points towards a C, N, O or F within 2.2 Å, and weakly so within 2.6 Å. Those limits are 2.3 and 2.9 Å for a heavier chalcogen or halogen, and 1.8 and 2.05 Å for a hydride. A force constant is the Cartesian one between the bond's two atoms, along the bond, and not a valence one.", "intensities": "An intensity is the usual double-harmonic one, per mole of cells, for only the named directions of the field. The normal one is from the slope of the whole cell's dipole, so it includes the slab's screening, and is that for a field in the vacuum. That slope is found from the forces in fields of ±0.1 V/Å in PBEsol, and otherwise from the displacements. The in-plane one sums both directions, from PBEsol's Born charges by perturbation theory, with no dipole correction. These are rough on so few k-points, and what their sum misses zero by is taken off the slab's own heavy atoms. ", "anharmonicity": "“With anharmonicity” is an estimate for stretches of H, which takes each bond as a Morse oscillator whose exponent is from DFT's forces at ±0.06 Å, with one exponent for all of a carbon's H. It's rough for hydrogen-bonded groups."}, "known_errors": ["Against 27 measured bands of groups on oxides and nitrides, mostly as powders or films, r²SCAN+rVV10's wavenumbers (with anharmonicity for stretches of H, and otherwise harmonic) are a median 1.5% off, or 27 cm⁻¹, with 11 too high. 25 are within 6%, and the worst is 9% off. Of 24 differences of 20 cm⁻¹ or more between like bands, 19 have the right sign, and their median error is 60%. 2 more measured bands couldn't be matched with a calculated one. 1 hadn't finished, and couldn't turn the verdict. That missed our marks, which were a median of 2.5%, nine in ten within 6%, four signs in five, and differences to 50%.", "Intensities weren't checked on surfaces. In 21 measured bands of 8 small gases, r²SCAN+rVV10's are a median 18% off, and lie between 0.7 and 1.6 times the measured ones, which are themselves unsure by 10 to 20%.", "On 10 structures, letting one more shell of atoms move moved the bands above 1200 cm⁻¹ by a median of under 0.1% (at most 0.9%), and moved or split the lower ones by a median 0.7% (at most 7.4%). The former's intensities of over 10 km/mol changed by a median of under 1% (at most 87%).", "On 10 structures, a cutoff of 800 eV with finer grids (or on a metal a finer k-mesh and semicore shells) moved the bands above 1200 cm⁻¹ by a median 0.4% (at most 0.9%), and moved or split the lower ones by a median 0.2% (at most 2.1%). The former's intensities of over 10 km/mol changed by a median 3% (at most 25%).", "Wavenumbers are unscaled, and are for this one structure at rest, with its periodic images moving in phase. Overtones, Fermi resonances, line widths, temperature, other conformers and sites, and coupling to groups that are held are all left out."], "before_the_step": {"moving_atoms": "Si₃N₃H₆", "modes_given": "15 of 36", "bands": [{"assignment": "antisymmetric N–H stretch of weakly hydrogen-bonded NH₂ on Si", "at": "N134 N143 N152", "modes": 3, "harmonic_per_cm": {"r²SCAN+rVV10": 3600, "rev-vdW-DF2": 3491, "PBEsol": 3509, "HSE06-D3(BJ)": 3652}, "with_anharmonicity_per_cm": 3441, "harmonic_with_D_per_cm": 2654, "bond_Å": {"r²SCAN+rVV10": 1.011, "rev-vdW-DF2": 1.021, "PBEsol": 1.023, "HSE06-D3(BJ)": 1.009}, "force_constant_eV_per_Å2": 41.8, "hydrogen_bond": "2.24 Å from H to N"}, {"assignment": "symmetric N–H stretch of weakly hydrogen-bonded NH₂ on Si", "at": "N134 N143 N152", "modes": 3, "harmonic_per_cm": {"r²SCAN+rVV10": 3498, "rev-vdW-DF2": 3391, "PBEsol": 3366, "HSE06-D3(BJ)": 3548}, "with_anharmonicity_per_cm": 3339, "harmonic_with_D_per_cm": 2529, "normal_intensity_km_per_mol": {"r²SCAN+rVV10": 0.0, "rev-vdW-DF2": 0.1, "PBEsol": 5.7, "HSE06-D3(BJ)": 0.3}, "bond_Å": {"r²SCAN+rVV10": 1.011, "rev-vdW-DF2": 1.021, "PBEsol": 1.023, "HSE06-D3(BJ)": 1.009}, "force_constant_eV_per_Å2": 41.8, "hydrogen_bond": "2.24 Å from H to N"}, {"assignment": "scissor of NH₂ on Si", "at": "N134 N143 N152", "modes": 3, "harmonic_per_cm": {"r²SCAN+rVV10": 1530, "rev-vdW-DF2": 1480, "PBEsol": 1442, "HSE06-D3(BJ)": 1537}, "range_per_cm": [1525, 1532], "by_field_per_cm": {"normal": 1532, "in_plane": 1525}, "harmonic_with_D_per_cm": 1147}, {"assignment": "rock of NH₂ on Si", "at": "N134 N143 N152", "modes": 3, "harmonic_per_cm": {"r²SCAN+rVV10": 875, "rev-vdW-DF2": 862, "PBEsol": 869, "HSE06-D3(BJ)": 887}, "range_per_cm": [874, 909], "harmonic_with_D_per_cm": 697}, {"assignment": "Si–N stretch of NH₂ on Si", "at": "N134 N143 N152", "modes": 3, "harmonic_per_cm": {"r²SCAN+rVV10": 836, "rev-vdW-DF2": 810, "PBEsol": 827, "HSE06-D3(BJ)": 848}, "range_per_cm": [833, 846], "by_field_per_cm": {"normal": 846, "in_plane": 833}, "harmonic_with_D_per_cm": 794, "bond_Å": {"r²SCAN+rVV10": 1.728, "rev-vdW-DF2": 1.741, "PBEsol": 1.732, "HSE06-D3(BJ)": 1.724}, "force_constant_eV_per_Å2": 20.2}], "strongest_left_out_for_their_coupling": ["torsion of NH₂ on Si", "wag of NH₂ on Si"], "agreement": "rev-vdW-DF2's wavenumbers lie a mean 2.8% below r²SCAN+rVV10's, and it agrees on the order of 2 of 2 pairs of bands 20 to 200 cm⁻¹ apart. PBEsol's wavenumbers lie a mean 2.8% below r²SCAN+rVV10's, and it agrees on the order of 2 of 2 pairs of bands 20 to 200 cm⁻¹ apart. HSE06-D3(BJ)'s wavenumbers lie a mean 1.2% above r²SCAN+rVV10's, and it agrees on the order of 2 of 2 pairs of bands 20 to 200 cm⁻¹ apart."}, "after_the_step": {"moving_atoms": "RuSi₃C₅H₁₀N₃", "modes_given": "39 of 66", "bands": [{"assignment": "antisymmetric N–H stretch of weakly hydrogen-bonded NH₂ on Si", "at": "N152", "modes": 1, "harmonic_per_cm": {"r²SCAN+rVV10": 3594, "rev-vdW-DF2": 3490, "PBEsol": 3474, "HSE06-D3(BJ)": 3648}, "with_anharmonicity_per_cm": 3432, "harmonic_with_D_per_cm": 2648, "bond_Å": {"r²SCAN+rVV10": 1.01, "rev-vdW-DF2": 1.019, "PBEsol": 1.022, "HSE06-D3(BJ)": 1.007}, "force_constant_eV_per_Å2": 41.9, "hydrogen_bond": "2.21 Å from H to N"}, {"assignment": "antisymmetric N–H stretch of hydrogen-bonded NH₂ on Si", "at": "N143", "modes": 1, "harmonic_per_cm": {"r²SCAN+rVV10": 3569, "rev-vdW-DF2": 3460, "PBEsol": 3434, "HSE06-D3(BJ)": 3623}, "with_anharmonicity_per_cm": 3405, "harmonic_with_D_per_cm": 2629, "bond_Å": {"r²SCAN+rVV10": 1.012, "rev-vdW-DF2": 1.021, "PBEsol": 1.025, "HSE06-D3(BJ)": 1.009}, "force_constant_eV_per_Å2": 41.3, "hydrogen_bond": "2.19 Å from H to C or N"}, {"assignment": "N–H stretch of weakly hydrogen-bonded NH on Ru and Si", "at": "N134", "modes": 1, "harmonic_per_cm": {"r²SCAN+rVV10": 3532, "rev-vdW-DF2": 3420, "PBEsol": 3432, "HSE06-D3(BJ)": 3601}, "with_anharmonicity_per_cm": 3367, "harmonic_with_D_per_cm": 2585, "bond_Å": {"r²SCAN+rVV10": 1.011, "rev-vdW-DF2": 1.021, "PBEsol": 1.023, "HSE06-D3(BJ)": 1.008}, "force_constant_eV_per_Å2": 41.8, "hydrogen_bond": "2.36 Å from H to N"}, {"assignment": "symmetric N–H stretch of weakly hydrogen-bonded NH₂ on Si", "at": "N152", "modes": 1, "harmonic_per_cm": {"r²SCAN+rVV10": 3455, "rev-vdW-DF2": 3337, "PBEsol": 3322, "HSE06-D3(BJ)": 3527}, "with_anharmonicity_per_cm": 3287, "harmonic_with_D_per_cm": 2500, "bond_Å": {"r²SCAN+rVV10": 1.013, "rev-vdW-DF2": 1.023, "PBEsol": 1.026, "HSE06-D3(BJ)": 1.009}, "force_constant_eV_per_Å2": 40.6, "hydrogen_bond": "2.41 Å from H to C"}, {"assignment": "symmetric N–H stretch of hydrogen-bonded NH₂ on Si", "at": "N143", "modes": 1, "harmonic_per_cm": {"r²SCAN+rVV10": 3450, "rev-vdW-DF2": 3333, "PBEsol": 3318, "HSE06-D3(BJ)": 3517}, "with_anharmonicity_per_cm": 3283, "harmonic_with_D_per_cm": 2496, "bond_Å": {"r²SCAN+rVV10": 1.014, "rev-vdW-DF2": 1.024, "PBEsol": 1.026, "HSE06-D3(BJ)": 1.01}, "force_constant_eV_per_Å2": 40.3, "hydrogen_bond": "2.39 Å from H to C"}, {"assignment": "C–H stretch of CH on two C and Ru", "at": "C161 C162 C163 C164 C165", "modes": 5, "harmonic_per_cm": {"r²SCAN+rVV10": 3203, "rev-vdW-DF2": 3117, "PBEsol": 3130, "HSE06-D3(BJ)": 3237}, "range_per_cm": [3187, 3215], "with_anharmonicity_per_cm": 3075, "harmonic_with_D_per_cm": 2373, "normal_intensity_km_per_mol": {"r²SCAN+rVV10": 4.7, "rev-vdW-DF2": 5.4, "PBEsol": 4.4, "HSE06-D3(BJ)": 2.9}, "in_plane_intensity_km_per_mol": {"PBEsol": 23}, "bond_Å": {"r²SCAN+rVV10": 1.082, "rev-vdW-DF2": 1.09, "PBEsol": 1.092, "HSE06-D3(BJ)": 1.081}, "force_constant_eV_per_Å2": 33.5}, {"assignment": "scissor of NH₂ on Si", "at": "N143 N152", "modes": 2, "harmonic_per_cm": {"r²SCAN+rVV10": 1506, "rev-vdW-DF2": 1453, "PBEsol": 1406, "HSE06-D3(BJ)": 1511}, "harmonic_with_D_per_cm": 1133}, {"assignment": "bend of CH on two C and Ru", "at": "C161 C162 C163 C164 C165", "share_percent": 51, "mixed_with": "C–C stretch of CH on two C and Ru (37%)", "modes": 2, "harmonic_per_cm": {"r²SCAN+rVV10": 1423, "rev-vdW-DF2": 1386, "PBEsol": 1384, "HSE06-D3(BJ)": 1447}, "range_per_cm": [1417, 1430], "harmonic_with_D_per_cm": 1300, "normal_intensity_km_per_mol": {"r²SCAN+rVV10": 0.7, "rev-vdW-DF2": 0.7, "PBEsol": 2.9, "HSE06-D3(BJ)": 0.8}, "in_plane_intensity_km_per_mol": {"PBEsol": 1.1}}, {"assignment": "C–C stretch of CH on two C and Ru", "at": "C162 C163 C164 C165", "share_percent": 68, "mixed_with": "bend of CH on two C and Ru (19%)", "modes": 2, "harmonic_per_cm": {"r²SCAN+rVV10": 1370, "rev-vdW-DF2": 1340, "PBEsol": 1351, "HSE06-D3(BJ)": 1403}, "harmonic_with_D_per_cm": 1342, "normal_intensity_km_per_mol": {"r²SCAN+rVV10": 1.0, "rev-vdW-DF2": 1.0, "PBEsol": 1.4, "HSE06-D3(BJ)": 1.1}, "in_plane_intensity_km_per_mol": {"PBEsol": 0.8}, "bond_Å": {"r²SCAN+rVV10": 1.435, "rev-vdW-DF2": 1.441, "PBEsol": 1.439, "HSE06-D3(BJ)": 1.429}, "force_constant_eV_per_Å2": 27.5}, {"assignment": "C–C stretch of CH on two C and Ru", "at": "C162 C163 C164 C165", "share_percent": 60, "modes": 1, "harmonic_per_cm": {"r²SCAN+rVV10": 1117, "rev-vdW-DF2": 1093, "PBEsol": 1104, "HSE06-D3(BJ)": 1140}, "harmonic_with_D_per_cm": 1058, "bond_Å": {"r²SCAN+rVV10": 1.433, "rev-vdW-DF2": 1.439, "PBEsol": 1.437, "HSE06-D3(BJ)": 1.427}, "force_constant_eV_per_Å2": 27.7}, {"assignment": "bend of CH on two C and Ru", "at": "C161 C162 C163 C164 C165", "mixed_with": "C–C stretch of CH on two C and Ru (19%)", "modes": 2, "harmonic_per_cm": {"r²SCAN+rVV10": 1063, "rev-vdW-DF2": 1032, "PBEsol": 1024, "HSE06-D3(BJ)": 1072}, "range_per_cm": [1055, 1066], "normal_intensity_km_per_mol": {"r²SCAN+rVV10": 0.3, "rev-vdW-DF2": 0.2, "PBEsol": 0.1, "HSE06-D3(BJ)": 0.1}}, {"assignment": "bend of NH on Ru and Si", "at": "N134", "share_percent": 56, "mixed_with": "bend of CH on two C and Ru (19%)", "modes": 1, "harmonic_per_cm": {"r²SCAN+rVV10": 1029, "rev-vdW-DF2": 1004, "PBEsol": 996, "HSE06-D3(BJ)": 1045}}, {"assignment": "bend of CH on two C and Ru", "at": "C161 C162 C163 C164 C165", "share_percent": 48, "mixed_with": "C–C stretch of CH on two C and Ru (32%)", "modes": 2, "harmonic_per_cm": {"r²SCAN+rVV10": 1004, "rev-vdW-DF2": 978, "PBEsol": 974, "HSE06-D3(BJ)": 1020}, "range_per_cm": [992, 1006], "harmonic_with_D_per_cm": 775}, {"assignment": "rock of NH₂ on Si", "at": "N143 N152", "share_percent": 63, "mixed_with": "bend of CH on two C and Ru (26%)", "modes": 2, "harmonic_per_cm": {"r²SCAN+rVV10": 909, "rev-vdW-DF2": 889, "PBEsol": 892, "HSE06-D3(BJ)": 923}, "range_per_cm": [902, 915], "by_field_per_cm": {"normal": 914, "in_plane": 909}, "harmonic_with_D_per_cm": 717}, {"assignment": "Si–N stretch of NH on Ru and Si", "at": "N134", "share_percent": 61, "modes": 1, "harmonic_per_cm": {"r²SCAN+rVV10": 888, "rev-vdW-DF2": 860, "PBEsol": 871, "HSE06-D3(BJ)": 906}, "bond_Å": {"r²SCAN+rVV10": 1.703, "rev-vdW-DF2": 1.717, "PBEsol": 1.712, "HSE06-D3(BJ)": 1.696}, "force_constant_eV_per_Å2": 21.8}, {"assignment": "Si–N stretch of NH₂ on Si", "at": "N143 N152", "share_percent": 68, "mixed_with": "motion of the slab's own bonds (18%)", "modes": 2, "harmonic_per_cm": {"r²SCAN+rVV10": 862, "rev-vdW-DF2": 837, "PBEsol": 854, "HSE06-D3(BJ)": 877}, "range_per_cm": [855, 865], "harmonic_with_D_per_cm": 815, "bond_Å": {"r²SCAN+rVV10": 1.715, "rev-vdW-DF2": 1.726, "PBEsol": 1.717, "HSE06-D3(BJ)": 1.709}, "force_constant_eV_per_Å2": 21.4}, {"assignment": "bend of CH on two C and Ru", "at": "C161 C162 C163 C164 C165", "share_percent": 76, "modes": 5, "harmonic_per_cm": {"r²SCAN+rVV10": 856, "rev-vdW-DF2": 829, "PBEsol": 827, "HSE06-D3(BJ)": 873}, "range_per_cm": [802, 882], "by_field_per_cm": {"normal": 845, "in_plane": 860}, "harmonic_with_D_per_cm": 657}, {"assignment": "skeletal bend at CH on two C and Ru", "at": "C161 C162 C163 C164", "share_percent": 44, "mixed_with": "bend of CH on two C and Ru (30%); skeletal bend at Ru on five C and N (18%)", "modes": 2, "harmonic_per_cm": {"r²SCAN+rVV10": 822, "rev-vdW-DF2": 796, "PBEsol": 792, "HSE06-D3(BJ)": 829}, "normal_intensity_km_per_mol": {"r²SCAN+rVV10": 0.3, "rev-vdW-DF2": 0.2, "PBEsol": 0.2, "HSE06-D3(BJ)": 0.6}}, {"assignment": "bend of NH on Ru and Si", "at": "N134", "share_percent": 80, "coupling_percent": 5, "modes": 1, "harmonic_per_cm": {"r²SCAN+rVV10": 718, "rev-vdW-DF2": 701, "PBEsol": 701, "HSE06-D3(BJ)": 735}, "normal_intensity_km_per_mol": {"r²SCAN+rVV10": 1.6, "rev-vdW-DF2": 1.5, "PBEsol": 0.0, "HSE06-D3(BJ)": 0.4}}, {"assignment": "skeletal bend at CH on two C and Ru", "at": "C161 C162 C163 C164", "share_percent": 59, "mixed_with": "antisymmetric Ru–C stretch of CH on two C and Ru (28%)", "modes": 2, "harmonic_per_cm": {"r²SCAN+rVV10": 584, "rev-vdW-DF2": 562, "PBEsol": 568, "HSE06-D3(BJ)": 603}, "range_per_cm": [576, 590], "harmonic_with_D_per_cm": 518, "normal_intensity_km_per_mol": {"r²SCAN+rVV10": 0.9, "rev-vdW-DF2": 1.1, "PBEsol": 0.9, "HSE06-D3(BJ)": 0.5}}, {"assignment": "Ru–C stretch of CH on two C and Ru", "at": "C161 C162 C163 C164", "share_percent": 68, "coupling_percent": 6, "modes": 2, "harmonic_per_cm": {"r²SCAN+rVV10": 452, "rev-vdW-DF2": 440, "PBEsol": 457, "HSE06-D3(BJ)": 456}, "harmonic_with_D_per_cm": 428, "bond_Å": {"r²SCAN+rVV10": 2.114, "rev-vdW-DF2": 2.123, "PBEsol": 2.105, "HSE06-D3(BJ)": 2.11}, "force_constant_eV_per_Å2": 8.6}], "strongest_left_out_for_their_coupling": ["Ru–N stretch of NH on Ru and Si", "wag of NH₂ on Si", "torsion of NH₂ on Si", "Ru–C stretch of CH on two C and Ru", "skeletal bend at Si on four N", "symmetric Ru–C stretch of CH on two C and Ru"], "agreement": "rev-vdW-DF2's wavenumbers lie a mean 2.9% below r²SCAN+rVV10's, and it agrees on the order of 45 of 45 pairs of bands 20 to 200 cm⁻¹ apart. PBEsol's wavenumbers lie a mean 2.7% below r²SCAN+rVV10's, and it agrees on the order of 45 of 45 pairs of bands 20 to 200 cm⁻¹ apart. HSE06-D3(BJ)'s wavenumbers lie a mean 1.7% above r²SCAN+rVV10's, and it agrees on the order of 45 of 45 pairs of bands 20 to 200 cm⁻¹ apart."}, "difference_spectrum": {"about": "r²SCAN+rVV10's harmonic spectrum of the moving groups alone, after the step less before, for a field along the normal, with Gaussian lines 20 cm⁻¹ wide at half height. These are its largest peaks above 950 cm⁻¹ that come from the bands given, each as the km/mol of one line of the same height. A band that only shifts makes a loss beside a gain, though one of the two can be too low or too weak to be listed. Gases aren't included. Nor are any groups that were held, whose intensities can change by as much or more, as an adsorbate screens or turns them.", "peaks": [{"per_cm": 3607, "mostly": "antisymmetric N–H stretch of weakly hydrogen-bonded NH₂ on Si"}, {"per_cm": 3570, "mostly": "antisymmetric N–H stretch of hydrogen-bonded NH₂ on Si"}, {"per_cm": 3532, "mostly": "N–H stretch of weakly hydrogen-bonded NH on Ru and Si"}, {"per_cm": 3455, "mostly": "symmetric N–H stretch of weakly hydrogen-bonded NH₂ on Si"}, {"per_cm": 3211, "gain": 4.1, "mostly": "C–H stretch of CH on two C and Ru"}, {"per_cm": 1532, "mostly": "scissor of NH₂ on Si"}, {"per_cm": 1505, "mostly": "scissor of NH₂ on Si"}, {"per_cm": 1117, "mostly": "C–C stretch of CH on two C and Ru"}, {"per_cm": 1029, "mostly": "bend of NH on Ru and Si"}], "held_groups": "By PBEsol's forces in fields of ±0.1 V/Å, and with each bond as a local mode, the held bonds' stretches' summed normal intensity goes from 231 to 175 km/mol for 21 N–H."}, "run_times": ["r²SCAN+rVV10 relaxation in VASP, after a rough warm-up in PBEsol, 2 runs (159 to 169 atoms): 837 to 2,068 s each on 32 vCPUs (AMD EPYC).", "r²SCAN+rVV10 force constants and dipole derivatives by finite differences in VASP, after a rough warm-up in PBEsol, 14 runs (159 to 169 atoms): 1,017 to 10,347 s each on 32 vCPUs (AMD EPYC, Intel Xeon).", "rev-vdW-DF2 relaxation in VASP, after a rough warm-up in PBEsol, 2 runs (159 to 169 atoms): 1,133 to 1,663 s each on 16 vCPUs (AMD EPYC, Intel Xeon).", "rev-vdW-DF2 force constants and dipole derivatives by finite differences in VASP, after a rough warm-up in PBEsol, 12 runs (159 to 169 atoms): 921 to 8,023 s each on 16 vCPUs (AMD EPYC, Intel Xeon).", "PBEsol relaxation in VASP, after a rough warm-up in PBEsol, 2 runs (159 to 169 atoms): 748 to 1,644 s each on 16 vCPUs (AMD EPYC, Intel Xeon).", "PBEsol force constants and dipole derivatives by finite differences in VASP, after a rough warm-up in PBEsol, 12 runs (159 to 169 atoms): 555 to 13,713 s each on 16 vCPUs (AMD EPYC, Intel Xeon).", "PBEsol Born charges by perturbation theory in VASP, after a rough warm-up in PBEsol, 2 runs (159 to 169 atoms): 4,001 to 5,892 s each on 16 vCPUs (AMD EPYC, Intel Xeon).", "PBEsol forces in two fields along the normal in VASP, after a rough warm-up in PBEsol, 2 runs (159 to 169 atoms): 367 to 537 s each on 16 vCPUs (AMD EPYC).", "HSE06-D3(BJ) relaxation in VASP, after a rough warm-up in PBEsol, 2 runs (159 to 169 atoms): 3,779 to 19,828 s each on 32 vCPUs (AMD EPYC, Intel Xeon).", "HSE06-D3(BJ) force constants and dipole derivatives by finite differences in VASP, after a rough warm-up in PBEsol, 22 runs (159 to 169 atoms): 4,888 to 28,060 s each on 32 vCPUs (AMD EPYC, Intel Xeon)."]}